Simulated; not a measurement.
{"material": "amorphous Si₀.₅Ti₀.₅O₁.₇₁N₀.₁₉ on 4H-SiC", "family": "amorphous insulators on GaN and silicon carbide", "design": {"channel": "4H-SiC", "host": "Ti", "guest": "Si", "share": 0.5, "nitrogen": 0.1}, "what": "one cell of amorphous Si₀.₅Ti₀.₅O₁.₇₁N₀.₁₉", "formula": "Ti19N8O64Si19", "method": "Quenched from the melt with the learned potential PET-MAD, which also gave the vibrations, and relaxed with its cell in r²SCAN (our DFT code). The gap with vibrations is from one snapshot, so its difference from the gap at rest is noisy. A gap is at Γ. It passes over one filled level for every 20 anions, and up to as many empty ones that are spread over fewer than ten atoms. The optical permittivity is from r²SCAN in VASP.", "check_against_measurements": {"summary": "Barriers for holes were compared with 18 photoemission values from three groups, mostly of simple oxides on GaN. A change of insulator within one group's values was 0.63 eV off, against 1.03 eV for predicting no change, but among the metal oxides alone it was hardly better than predicting no change. Barriers for electrons failed the same check (1.6 eV off, no better than no change), and oxynitrides, the interface's own dipole and the other properties are unchecked.", "properties": {"barrier for holes": {"bar": "missed, with an error in a change of 0.63 eV, where 0.5 was allowed and predicting no change gives 1.03", "least_change_taken_as_resolved": "0.65 eV"}}, "failed": {"barrier for electrons": "an error in a change of 1.63 eV, against a bar of 0.50 and 1.60 for predicting no change"}}, "known_limit": "Against 12 measured cases on GaN and SiC, ten of this method's conduction edges were within about 0.8 eV, as often high as low. MgO's was about 3 eV too low, and that of an oxide of Al and Ti 1.5 eV too high. So a change in the barrier for electrons between insulators was no better than predicting none.", "caveats": ["By our own rule, a cell is partly crystallised if its cations' strongest Bragg peak is over half a perfect crystal's. Glassy ones have 0.15 to 0.4 of it, and some lie between.", "The hybrid's gaps of these glasses can miss those of real films by about 2 eV either way. Silica's is 9.9 eV against a measured 8.9 (Afanas'ev and Stesmans, 2000), and MgO's barriers on GaN are 2.3 eV for holes and 0.1 for electrons, against a measured 1.2 and 2.8 (Supardan and colleagues, 2019)."], "quench_ps": 13.8, "partly_crystallised": false, "density_g_cm3": 2.996, "optical_permittivity_zz": 3.746, "gap_ev": {"r2scan": 3.085, "hse06": 4.184, "dielectric_dependent_pbe0": 5.104, "dielectric_dependent_pbe0_with_vibrations": 4.561}, "cations": {"Si": {"anions_around": 4.0, "median_bond_angstrom": 1.63}, "Ti": {"anions_around": 5.211, "median_bond_angstrom": 1.927}}, "largest_force_left_ev_angstrom": 0.048, "structure_from_learned_potential": {"lattice_angstrom": [[11.291, 0.0, 0.0], [0.0, 11.291, 0.0], [0.0, 0.0, 11.291]], "sites_fractional": [["Si", 0.6374, 0.1959, 0.1583], ["O", 0.7334, 0.445, 0.1859], ["O", 0.2655, 0.1887, 0.5], ["Si", 0.8528, 0.4712, 0.1091], ["O", 0.0498, 0.0475, 0.2113], ["O", 0.1295, 0.6274, 0.1973], ["O", 0.6981, 0.3698, 0.885], ["Ti", 0.2458, 0.775, 0.4673], ["O", 0.7272, 0.2133, 0.0529], ["O", 0.1437, 0.1575, 0.9605], ["O", 0.9597, 0.6122, 0.3674], ["O", 0.2794, 0.6415, 0.4054], ["O", 0.9092, 0.5819, 0.5909], ["O", 0.0174, 0.9511, 0.0006], ["Ti", 0.7421, 0.9559, 0.4838], ["Si", 0.7691, 0.8506, 0.2301], ["O", 0.2379, 0.8991, 0.0714], ["O", 0.4745, 0.1941, 0.6239], ["Si", 0.2709, 0.9768, 0.7005], ["Ti", 0.5921, 0.4851, 0.5353], ["O", 0.5299, 0.6297, 0.0684], ["Si", 0.3935, 0.1263, 0.5199], ["Ti", 0.6148, 0.435, 0.2888], ["O", 0.977, 0.7736, 0.7137], ["Ti", 0.6756, 0.7156, 0.4558], ["O", 0.8409, 0.7826, 0.9106], ["O", 0.4871, 0.8743, 0.182], ["O", 0.074, 0.7396, 0.5228], ["O", 0.3105, 0.7136, 0.6315], ["Ti", 0.6039, 0.4808, 0.8172], ["Ti", 0.5129, 0.6996, 0.2077], ["O", 0.4499, 0.5439, 0.74], ["O", 0.504, 0.2242, 0.8573], ["O", 0.9728, 0.989, 0.77], ["Si", 0.9423, 0.6782, 0.4925], ["Si", 0.8105, 0.6432, 0.9128], ["N", 0.1278, 0.7683, 0.8719], ["Ti", 0.8388, 0.1085, 0.7316], ["O", 0.557, 0.0811, 0.1201], ["N", 0.1118, 0.5518, 0.7209], ["O", 0.9622, 0.4628, 0.1977], ["Ti", 0.3849, 0.2009, 0.2282], ["Si", 0.6095, 0.1866, 0.406], ["O", 0.2396, 0.1009, 0.7605], ["O", 0.614, 0.864, 0.4848], ["Si", 0.1905, 0.2138, 0.8347], ["Si", 0.0443, 0.542, 0.2793], ["Ti", 0.1297, 0.0346, 0.0691], ["Ti", 0.2697, 0.5699, 0.2489], ["O", 0.2987, 0.057, 0.219], ["Si", 0.4095, 0.3, 0.9377], ["N", 0.4689, 0.1373, 0.387], ["O", 0.9297, 0.1723, 0.6194], ["Ti", 0.1384, 0.7181, 0.7103], ["Ti", 0.979, 0.8585, 0.8727], ["Si", 0.5497, 0.1523, 0.74], ["O", 0.6843, 0.1085, 0.4985], ["Ti", 0.2687, 0.8001, 0.9409], ["O", 0.69, 0.1716, 0.7258], ["N", 0.2898, 0.3278, 0.8555], ["O", 0.9183, 0.3885, 0.688], ["O", 0.7056, 0.8942, 0.1075], ["O", 0.6962, 0.182, 0.2875], ["O", 0.3604, 0.0006, 0.5886], ["O", 0.7734, 0.9601, 0.3221], ["O", 0.2844, 0.4162, 0.5665], ["N", 0.3329, 0.8971, 0.817], ["O", 0.8984, 0.5681, 0.8302], ["O", 0.5161, 0.7745, 0.7467], ["O", 0.5954, 0.3355, 0.4294], ["O", 0.5389, 0.0104, 0.7577], ["O", 0.8137, 0.964, 0.6369], ["Ti", 0.3134, 0.8971, 0.2454], ["O", 0.6952, 0.5351, 0.4204], ["O", 0.543, 0.303, 0.1946], ["Ti", 0.212, 0.3331, 0.4497], ["O", 0.3336, 0.497, 0.1175], ["O", 0.6609, 0.4462, 0.6703], ["O", 0.0567, 0.3233, 0.4983], ["O", 0.1598, 0.9028, 0.6428], ["O", 0.3778, 0.2376, 0.0609], ["O", 0.3016, 0.3065, 0.3017], ["O", 0.981, 0.9667, 0.4588], ["O", 0.83, 0.5985, 0.0483], ["O", 0.3438, 0.6526, 0.9397], ["O", 0.3619, 0.8634, 0.3938], ["O", 0.5038, 0.5517, 0.2896], ["O", 0.8675, 0.1876, 0.8721], ["Si", 0.9607, 0.5235, 0.7106], ["Si", 0.4144, 0.5554, 0.016], ["O", 0.1531, 0.4655, 0.3358], ["N", 0.8275, 0.7753, 0.4916], ["O", 0.9088, 0.8202, 0.2201], ["N", 0.1189, 0.2938, 0.7281], ["Si", 0.5715, 0.9414, 0.0866], ["O", 0.1588, 0.8545, 0.3204], ["Si", 0.7948, 0.2837, 0.9471], ["Si", 0.4842, 0.8947, 0.8184], ["Ti", 0.9734, 0.9074, 0.6144], ["Si", 0.0067, 0.2921, 0.6292], ["N", 0.5421, 0.6415, 0.5495], ["O", 0.35, 0.7157, 0.2052], ["O", 0.6765, 0.613, 0.8664], ["O", 0.6747, 0.7436, 0.2785], ["Si", 0.4506, 0.6708, 0.6674], ["O", 0.8856, 0.3727, 0.0121], ["O", 0.4751, 0.4379, 0.949], ["Ti", 0.2291, 0.4233, 0.7217], ["Ti", 0.0093, 0.9245, 0.3049], ["O", 0.53, 0.8993, 0.9561]]}, "structure_after_r2scan": {"lattice_angstrom": [[11.175, 0.146, 0.145], [0.146, 11.228, 0.032], [0.145, 0.032, 11.398]], "sites_fractional": [["Si", 0.6404, 0.1941, 0.1574], ["O", 0.7369, 0.4401, 0.187], ["O", 0.266, 0.1877, 0.5012], ["Si", 0.8541, 0.4718, 0.1066], ["O", 0.0373, 0.0444, 0.2113], ["O", 0.1333, 0.6316, 0.2022], ["O", 0.6991, 0.3694, 0.8848], ["Ti", 0.2424, 0.7781, 0.4669], ["O", 0.731, 0.2102, 0.0506], ["O", 0.1345, 0.159, 0.9605], ["O", 0.961, 0.609, 0.372], ["O", 0.2776, 0.6412, 0.4095], ["O", 0.91, 0.5819, 0.5958], ["O", 0.0007, 0.9529, 0.9997], ["Ti", 0.7591, 0.9533, 0.4821], ["Si", 0.7733, 0.8457, 0.2227], ["O", 0.2294, 0.9065, 0.0736], ["O", 0.4718, 0.1935, 0.6258], ["Si", 0.2723, 0.9758, 0.702], ["Ti", 0.5967, 0.4852, 0.5349], ["O", 0.5307, 0.6266, 0.0694], ["Si", 0.3969, 0.1244, 0.5211], ["Ti", 0.6148, 0.4343, 0.2898], ["O", 0.9772, 0.7748, 0.7161], ["Ti", 0.6697, 0.7218, 0.4509], ["O", 0.8311, 0.7838, 0.908], ["O", 0.4842, 0.8748, 0.178], ["O", 0.07, 0.7425, 0.5258], ["O", 0.3094, 0.714, 0.6349], ["Ti", 0.6047, 0.4803, 0.8138], ["Ti", 0.5114, 0.7009, 0.2061], ["O", 0.4515, 0.5427, 0.7382], ["O", 0.5026, 0.2227, 0.8578], ["O", 0.9728, 0.9895, 0.772], ["Si", 0.9419, 0.6758, 0.4953], ["Si", 0.803, 0.6438, 0.9125], ["N", 0.1254, 0.7678, 0.8726], ["Ti", 0.8394, 0.109, 0.7298], ["O", 0.5564, 0.0828, 0.1205], ["N", 0.1123, 0.55, 0.7218], ["O", 0.9661, 0.4707, 0.1903], ["Ti", 0.3887, 0.2002, 0.2303], ["Si", 0.6168, 0.1832, 0.4043], ["O", 0.2374, 0.1004, 0.7618], ["O", 0.6196, 0.8754, 0.4748], ["Si", 0.1875, 0.2139, 0.8369], ["Si", 0.045, 0.5435, 0.2769], ["Ti", 0.1121, 0.0339, 0.0649], ["Ti", 0.2731, 0.5686, 0.2547], ["O", 0.3008, 0.0601, 0.2298], ["Si", 0.4068, 0.3008, 0.9396], ["N", 0.476, 0.1348, 0.3902], ["O", 0.9381, 0.1696, 0.619], ["Ti", 0.1405, 0.7142, 0.7126], ["Ti", 0.9724, 0.8571, 0.8727], ["Si", 0.5477, 0.1513, 0.7398], ["O", 0.6991, 0.1095, 0.494], ["Ti", 0.2625, 0.8033, 0.9442], ["O", 0.6887, 0.1726, 0.7223], ["N", 0.2857, 0.3264, 0.8584], ["O", 0.9179, 0.3872, 0.6933], ["O", 0.7081, 0.8973, 0.1058], ["O", 0.7012, 0.1754, 0.2825], ["O", 0.3638, 0.9981, 0.5901], ["O", 0.7945, 0.9535, 0.3152], ["O", 0.2902, 0.417, 0.5653], ["N", 0.3316, 0.8972, 0.8199], ["O", 0.8974, 0.5685, 0.8329], ["O", 0.5168, 0.7731, 0.7467], ["O", 0.5999, 0.3338, 0.4281], ["O", 0.5393, 0.0088, 0.7577], ["O", 0.8159, 0.9619, 0.6399], ["Ti", 0.3047, 0.8994, 0.2475], ["O", 0.6949, 0.5347, 0.4163], ["O", 0.545, 0.3029, 0.1967], ["Ti", 0.2168, 0.3356, 0.4514], ["O", 0.3343, 0.4978, 0.1201], ["O", 0.6676, 0.4479, 0.6674], ["O", 0.0585, 0.3307, 0.5013], ["O", 0.1614, 0.9052, 0.6426], ["O", 0.3774, 0.241, 0.0643], ["O", 0.3129, 0.3135, 0.3072], ["O", 0.9657, 0.9624, 0.4613], ["O", 0.8209, 0.5987, 0.0466], ["O", 0.3443, 0.657, 0.9435], ["O", 0.3597, 0.8629, 0.3919], ["O", 0.5006, 0.5537, 0.2914], ["O", 0.8704, 0.1881, 0.8669], ["Si", 0.96, 0.5221, 0.7137], ["Si", 0.4147, 0.5562, 0.0178], ["O", 0.1528, 0.4637, 0.3339], ["N", 0.822, 0.7699, 0.4889], ["O", 0.9143, 0.8083, 0.2086], ["N", 0.1214, 0.2942, 0.7268], ["Si", 0.571, 0.9423, 0.0846], ["O", 0.1526, 0.8576, 0.3246], ["Si", 0.7979, 0.2839, 0.9464], ["Si", 0.4847, 0.8935, 0.8203], ["Ti", 0.9808, 0.9093, 0.6177], ["Si", 0.0089, 0.292, 0.6297], ["N", 0.5411, 0.6446, 0.5472], ["O", 0.3476, 0.7176, 0.2063], ["O", 0.6706, 0.6136, 0.8646], ["O", 0.6759, 0.7447, 0.2735], ["Si", 0.4511, 0.6718, 0.6682], ["O", 0.8883, 0.3713, 0.0105], ["O", 0.4721, 0.4381, 0.9461], ["Ti", 0.2319, 0.4182, 0.7198], ["Ti", 0.9926, 0.9218, 0.3026], ["O", 0.5318, 0.9005, 0.9555]]}, "run_times": ["r²SCAN and HSE06 on the channel's crystal in our DFT code (8 atoms): 8 s on 16 vCPUs (Intel Xeon).", "melt, quench and vibrations of the glass with PET-MAD, 6 runs (110 atoms): 1,489 to 2,947 s each on 4 vCPUs (AMD EPYC).", "r²SCAN relaxation of the glass in our DFT code, 6 runs (110 atoms): 223 to 643 s each on 16 vCPUs (Intel Xeon).", "levels of the glass in our DFT code, once with HSE06 and twice with dielectric-dependent PBE0, 6 runs (110 atoms): 568 to 1,059 s each on 16 vCPUs (Intel Xeon).", "melt and quench of the insulator on the channel with PET-MAD, 10 runs (284 atoms): 925 to 2,142 s each on 16 vCPUs (AMD EPYC, Intel Xeon).", "r²SCAN relaxation of the stack in our DFT code, 10 runs (380 atoms): 222 to 560 s each on 16 vCPUs (Intel Xeon)."]}